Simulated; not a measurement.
{"formula": "Ba4FeNbO8", "space_group": "P2_1/c", "property": "magnetic ground state among collinear orders", "method": {"name": "r²SCAN+U (U = 2.5 eV on Fe)", "program": "dft", "known_error": "On oxides and halides with a U in our tests, it told rightly whether a magnet has a net moment or is an antiferromagnet in 158 of 184, missed measured ordered moments by 0.3 μB on average, and gave an order to 10 of 11 that really have none. Its competing phases and elements may have used any of our builds. Put on one zero, their energies agreed within 0.13 meV per atom in nine of ten, but about one magnetic run in fifty ended in another state."}, "notes": ["The moments are spins alone, and a site's is that within a sphere whose radius is about 0.4 of its atom's shortest bond.", "A label such as O2 counts that element's sites, in the structure's order.", "In our tests on oxides, the gap in r²SCAN with a U missed measured ones by 0.5 eV on average, and was about as often too wide as too narrow."], "caution": "Some of these results are doubtful; see the notes after them.", "values": {"magnetic_order": "ferrimagnetic", "kind_of_order_is_decided_in_this_method": false, "net_moment_μB_per_formula_unit": 2.5, "magnetisation_T": 0.12, "site_moments_μB": {"Fe": [3.69, -3.69], "O2": [0.13, -0.13], "O3": [0.18, -0.17], "O4": [0.19, -0.18], "O8": [0.2, -0.2]}, "list_of_orders": [{"order": "spins opposed in all of the Fe–Fe pairs at 5.13 Å, all at 5.33 Å and none at 5.54 Å", "energy_meV_per_magnetic_atom": -0.9}, {"order": "spins opposed in all of the Fe–Fe pairs at 5.13 Å, none at 5.33 Å and none at 5.54 Å", "energy_meV_per_magnetic_atom": -0.7}, {"order": "spins opposed in none of the Fe–Fe pairs at 5.13 Å, none at 5.33 Å and all at 5.54 Å", "energy_meV_per_magnetic_atom": -0.7}, {"order": "spins opposed in none of the Fe–Fe pairs at 5.13 Å, all at 5.33 Å and all at 5.54 Å", "energy_meV_per_magnetic_atom": -0.5}, {"order": "the ground state's order (spins opposed in half of the Fe–Fe pairs at 5.13 Å, half at 5.33 Å and half at 5.54 Å)", "energy_meV_per_magnetic_atom": -0.2}, {"order": "parallel spins", "energy_meV_per_magnetic_atom": 0}]}, "structure": {"cell": {"a": 7.55, "b": 6.005, "c": 21.041, "beta": 98.07}, "sites": [["Ba", "4e", 0.0135, 0.2446, 0.3618], ["Ba", "4e", 0.2016, 0.2282, 0.0478], ["Ba", "4e", 0.3511, 0.7266, 0.2879], ["Ba", "4e", 0.4663, 0.7393, 0.0982], ["Fe", "4e", 0.2359, 0.7197, 0.9404], ["Nb", "4e", 0.1564, 0.2387, 0.2122], ["O", "4e", -0.0005, 0.4973, 0.7513], ["O", "4e", 0.0493, 0.7332, 0.3678], ["O", "4e", 0.1563, 0.6987, 0.5185], ["O", "4e", 0.2626, 0.0895, 0.4452], ["O", "4e", 0.2768, 0.0291, 0.6707], ["O", "4e", 0.2838, 0.007, 0.1773], ["O", "4e", 0.3111, 0.2421, 0.7922], ["O", "4e", 0.4436, 0.6591, 0.4169]], "relaxed_in": "r²SCAN+U (U = 2.5 eV on Fe)", "starting_structure": "a calculated one from the Materials Project"}, "ground_state": {"method": "r²SCAN+U", "program": "dft", "energy_above_hull_meV_per_atom": 0}, "notes_on_the_results": {"notes": ["By their coarse meshes of k-points, the list's energies can be several meV off.", "The lowest orders that were compared lie within 1 meV per magnetic atom of each other, so in this method the crystal would order only below about 10 K, if at all, unless other pairs of spins couple more strongly.", "The magnetic order is undecided, since the lowest states are too close to rank with confidence. One of them has opposed spins and no net moment, and the values are for another. Spins are opposed in half of the Fe–Fe pairs at 5.13 Å and in half at 5.33 Å.", "No state is clearly lower than this one, of those found from 15 collinear starts. The list's distances and energies, per Fe, are from rougher runs with fewer k-points, on the structure relaxed from parallel spins. With the full k-points, and relaxed only where that promised a gain, this state lies 0.2 meV per Fe below parallel spins. Relaxing this order promised next to no gain, so its structure is the one to which the parallel start relaxed. The gap depends on the order: in r²SCAN+U and on the same k-points, another state, with opposed spins and no net moment, has a gap that is 0.11 eV wider. The list leaves out further states, from −0.3 up."]}}